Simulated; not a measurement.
{"formula": "Ta4CrMn", "space_group": "P4/mmm", "property": "Bader charges", "method": {"name": "r²SCAN, with Bader's analysis of the density", "program": "our DFT code", "known_error": "In our tests on over 100 crystals, our DFT code's and VASP's mean charges of an element differed by 0.01 e in the median, and by about 0.3 e at most, in perchlorates, where our DFT code's match a calculation with all the electrons."}, "notes": ["Sites are numbered by element in the order of the structure's list, and are given only where an element's atoms differ by 0.05 e or more.", "A Bader charge is not an oxidation state: in a salt it's usually smaller, and in an alloy it also counts how the atoms share the space.", "Our own script averages the atoms' charges, and gives any maximum of the density on a bond between two like atoms of a non-metal or metalloid to those atoms.", "Electrons between the atoms, as in an electride, count as an atom's unless the density has a maximum there.", "The values leave out spin–orbit coupling.", "The remaining notes are on the crystal's structure and ground state.", "r²SCAN puts the magnetic metals Cr, Fe and Co too low in energy beside many of their compounds, so one that has been made can seem unstable, most of all where that element is among its competing phases."], "caution": "The crystal's structure or ground state is in some doubt; see the notes after the results.", "structure": {"cell": {"a": 3.105, "c": 9.74}, "sites": [["Ta", "2g", 0, 0, 0.3462], ["Ta", "2h", 0.5, 0.5, 0.1552], ["Cr", "1a", 0, 0, 0], ["Mn", "1d", 0.5, 0.5, 0.5]], "relaxed_in": "r²SCAN", "starting_structure": "a guess, made by putting other elements into a known structure and scaling its cell"}, "values": {"mean_charges_e": {"Ta": 0.25, "Cr": -0.29, "Mn": -0.71}, "charges_of_unlike_sites_e": {"Ta1": 0.32, "Ta2": 0.18}, "mean_basin_volumes_Å3": {"Ta": 16.6, "Cr": 13.2, "Mn": 14.2}}, "ground_state": {"method": "r²SCAN", "program": "our DFT code", "energy_above_hull_meV_per_atom": 41, "magnetic_order": "ferromagnetic", "kind_of_order_is_decided_in_this_method": false}, "notes_on_the_results": {"notes": ["The remaining notes are on the crystal's structure and ground state.", "The magnetic order is undecided, since the lowest states are too close to rank with confidence. DFT often gives a metal weak moments that the real one lacks, so this one's may not be real."]}, "run_times": {"this_property": ["Our DFT code, r²SCAN single point with Bader charges (6 atoms, 968 k-points, spin-polarised): 58 s on 4 vCPUs (AMD EPYC)."]}}